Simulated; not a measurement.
{"formula": "Ag2TiO3", "space_group": "C2/c", "property": "refractive index and optical absorption", "method": {"name": "r²SCAN by independent particles, moved to HSE06's gap, without excitons, local fields, phonons or spin–orbit coupling", "program": "dft", "known_error": "In our tests on 54 crystals with direct gaps over 1.2 eV, it missed the refractive index measured below the gap by 3% on average, while Abbe numbers were about a quarter too high, and absorption near the edge was often only half the measured."}, "notes": ["The onsets share the error of HSE06's gap. In our tests on 25 oxides of early transition metals to which it gave 2 to 4 eV, HSE06 missed the measured gap, mostly an edge of absorption, by 0.4 eV on average, and was usually too wide.", "The remaining notes are on the crystal's structure and ground state.", "r²SCAN puts Cu's and Ag's filled d levels too high, so such a compound's gap is typically 0.8 to 1.5 eV too narrow, and can close."], "values": {"refractive_index_at_long_wavelengths": 2.38, "electronic_permittivity": 5.65, "refractive_index_at_589_nm": 2.51, "refractive_index_at_589_nm_by_polarisation": {"perpendicular to the bc plane": 2.47, "along c": 2.48, "along b": 2.57}, "birefringence_at_long_wavelengths": 0.064, "birefringence_at_589_nm": 0.095, "abbe_number": null, "onset_of_direct_absorption_at_1_per_μm_eV": 3.1, "onset_above_band_gap_eV": 0.46, "onset_of_direct_absorption_at_10_per_μm_eV": 3.64, "direct_absorption_at_589_nm_per_μm": 0, "efficiency_of_an_ideal_solar_cell_0.5_μm_thick_by_direct_absorption_percent": 4.7}, "structure": {"cell": {"a": 17.148, "b": 7.708, "c": 5.001, "beta": 104.95}, "sites": [["Ag", "8f", 0.0945, 0.0939, 0.0846], ["Ag", "8f", 0.2498, 0.3721, 0.2346], ["Ti", "8f", 0.0767, 0.3785, 0.6191], ["O", "4e", 0, 0.4265, 0.25], ["O", "4e", 0, 0.7653, 0.25], ["O", "8f", 0.134, 0.1945, 0.5372], ["O", "8f", 0.1352, 0.4314, 0.9892]], "relaxed_in": "r²SCAN", "starting_structure": "a measured one from the Crystallography Open Database"}, "ground_state": {"method": "r²SCAN", "program": "dft", "energy_above_hull_meV_per_atom": 9, "magnetic_order": "none"}, "notes_on_the_results": {"notes": ["Every transition is moved up by 0.98 eV, which makes the least direct gap 2.70 eV, as in HSE06. The band gap in HSE06 is 2.64 eV, and without phonons nothing is absorbed between the two.", "The transition across r²SCAN's least direct gap, at Γ, is weak: its Kane energy 2|p|²/m is 0.05 eV, as a mean over polarisations. That is summed over the 2 transitions within about 0.03 eV of the lowest. The first transition at that point whose mean Kane energy is 1 eV or more lies 1.73 eV higher.", "Direct absorption that is under 1 per μm, but can still matter in a thick piece, begins at the least direct gap of 2.70 eV.", "Some polarisation reaches 1 per μm at 2.86 eV, and at 3.21 eV all of them do, a spread of 0.35 eV. The first polarisation lies at 32° from a and the last at 35° from c, 72° apart.", "Up to 10 eV, the mean ε₂, smoothed, has a peak of 8.4 at 4.9 eV.", "The mean index rises by 0.1190 from 656 to 486 nm, for an Abbe number of 12.7, which doesn't count, since the crystal absorbs at or near those wavelengths.", "Sunlight (AM1.5G) offers 4.6 mA/cm² above the band gap of 2.64 eV, of which a film 500 nm thick on a mirror, with no reflection at its front, absorbs 2.2 by direct transitions. With only the radiative loss of a perfect absorber with that gap, a film's efficiency would be 4.7%."]}, "run_times": {"this_property": ["HSE06 single point with band energies (24 atoms, 32 k-points, bands at 3 k-points): 52 s on 16 vCPUs (AMD EPYC).", "r²SCAN single point with independent-particle optics, 2 runs (24 atoms, 60 k-points): 38 s (1 k-point for the optics, 54 empty bands) and 12 min (90 empty bands) on 4 vCPUs (AMD EPYC).", "Together these used 63 vCPU-minutes."]}}